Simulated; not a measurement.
{"material": "amorphous Ge₂₇Se₂₆Te₂₆S₂₁", "family": "selector and phase-change alloys", "design": {"base": "Se", "second": "Ge", "second_percent": 27, "third": "Te", "third_percent": 26, "fourth": "S", "fourth_percent": 21}, "nominal_atomic_percent": {"Ge": 27.0, "S": 21.0, "Se": 26.0, "Te": 26.0}, "method": "One cell of this glass, which learned potentials quenched from the melt and DFT then relaxed. One cell's values scatter about the glass's. The melts were cooled under a load, which was chosen to bring six trial glasses near their measured densities. So fast a quench leaves more disorder than a real glass has, and the composition may really crystallise or unmix. VASP then calculated the cells in r²SCAN+rVV10 at one k-point, without spin. A cell counts as relaxed if no force is over 0.15 eV/Å. A learned potential proposes how the ions follow a strain or a field, and directions in which it slides are pinned. That can leave one cell's modulus a fifth too high. The moduli are Voigt's averages, an upper bound. Neighbours are counted within 0.4 Å of the sum of their covalent radii but not across four-membered rings, and their means are over the atoms. The mean bond length averages each kind of bond's median. The formation energy is from the elements' crystals and molecules, whose runs had their own cutoff and k-meshes, with no correction. The electrons' responses are plain r²SCAN's. The spectrum is of independent electrons on a finer mesh, with the empty bands raised by HSE06's shift. Tauc's line is fitted where α is 100,000 to 400,000 per cm. The index is at 1550 nm, from that spectrum alone. The index leaves out the defects' absorption, below the Tauc gap or under 0.25 eV in r²SCAN. A nearly gapless cell's index can be a fifth from the others'.", "check_against_measurements": {"summary": "Against measurements on chalcogenide films and glasses, this method's mean error, and its root-mean-square error in a change, were: density 3% low and 4% (32 cases, and 1 with no value); Young's modulus 14% low and 20% (32 cases); index 7% high and 11% (18 cases); dielectric constant κ 4% high and 24% (8 cases, and 2 with no value); Tauc gap 22% low and 29% (27 cases). Over amorphous materials of all sorts, they were 1% high and 2% for 50 bond lengths, and 1% high and 13% for 53 coordination numbers. Between like materials the Tauc gap did no better than predicting no change. There were too few cases to judge dielectric constant κ. No formation energy or thermal conductivity was compared.", "properties": {"density": {"bar": "met", "least_change_taken_as_resolved": "10%"}, "Young's modulus": {"bar": "missed, with an error in a change of 20%, against a bar of 13% and 44% for predicting no change", "least_change_taken_as_resolved": "22%"}, "refractive index": {"bar": "missed, with an error in a change of 11%, against a bar of 3.5% and 22% for predicting no change", "least_change_taken_as_resolved": "13%"}, "mean bond length": {"bar": "missed, with an error in a change of 2.7% among films, against a bar of 2% and 22% for predicting no change", "least_change_taken_as_resolved": "4%"}, "mean coordination number": {"bar": "missed, with an error in a change of 13% (15% among films), against a bar of 10% and 69% for predicting no change", "least_change_taken_as_resolved": "17%"}}, "failed": {"Tauc gap, between like materials": "an error in a change of 29%, against a bar of 9% and 24% for predicting no change"}}, "atoms_in_the_cell": {"Ge": 27, "S": 21, "Se": 26, "Te": 26}, "density_g_per_cm3": 4.307, "youngs_modulus_gpa": 17.837, "mean_coordination": 2.56, "mean_bond_length_angstrom": 2.421, "formation_energy_ev_per_atom": -0.135, "bulk_modulus_gpa": 12.18, "shear_modulus_gpa": 7.101, "failures": [], "structure_from_the_learned_potential": {"cubic_cell_side_angstrom": 14.512, "positions_angstrom": {"Ge": [[5.175, 8.582, 5.492], [13.28, 5.915, 8.275], [11.322, 3.968, 10.679], [1.646, 7.634, 9.336], [5.471, 2.493, 2.28], [6.271, 6.323, 7.881], [13.489, 2.776, 12.292], [8.663, 8.343, 10.25], [0.453, 11.773, 7.878], [2.006, 0.821, 12.09], [4.449, 5.366, 9.456], [7.608, 4.693, 10.47], [2.712, 0.336, 3.054], [5.343, 13.845, 11.803], [4.389, 11.504, 14.368], [8.522, 1.239, 3.784], [12.09, 4.908, 4.996], [7.34, 11.492, 5.085], [9.551, 7.189, 1.712], [4.159, 11.399, 3.418], [1.842, 5.012, 7.093], [12.444, 7.692, 0.801], [2.321, 3.201, 3.926], [6.957, 10.07, 8.187], [13.449, 14.199, 14.012], [11.348, 1.273, 4.662], [3.192, 13.705, 9.156]], "S": [[1.29, 4.893, 4.936], [7.89, 11.813, 7.238], [2.191, 7.214, 7.225], [9.452, 0.709, 5.747], [0.298, 9.934, 6.554], [4.164, 1.153, 12.419], [0.522, 10.9, 9.968], [4.593, 0.474, 1.868], [1.43, 0.311, 9.981], [7.384, 6.797, 11.223], [12.468, 2.059, 10.408], [5.602, 11.128, 1.795], [11.265, 8.315, 2.619], [12.673, 1.796, 14.119], [7.881, 8.687, 1.339], [2.415, 12.689, 7.319], [2.228, 9.776, 9.807], [10.371, 2.193, 2.882], [2.928, 6.428, 10.71], [0.242, 4.258, 8.47], [12.682, 4.858, 12.216]], "Se": [[5.472, 6.224, 5.632], [6.722, 2.633, 4.309], [3.009, 1.334, 5.232], [6.413, 12.857, 13.59], [8.257, 8.022, 7.822], [7.908, 13.959, 2.383], [13.209, 6.758, 6.074], [3.314, 9.241, 4.181], [4.751, 9.529, 7.644], [7.316, 10.358, 10.482], [3.965, 12.204, 10.809], [1.297, 3.072, 12.305], [7.265, 9.177, 4.598], [12.954, 9.643, 14.001], [10.667, 6.43, 14.296], [7.762, 4.459, 8.119], [9.198, 3.328, 11.563], [4.038, 4.341, 2.707], [1.306, 13.885, 13.849], [2.096, 12.541, 2.995], [3.641, 3.733, 7.883], [11.039, 5.305, 8.761], [8.496, 5.487, 2.954], [5.263, 12.62, 5.103], [5.445, 3.99, 11.115], [13.86, 7.599, 9.822]], "Te": [[13.286, 13.735, 7.643], [14.51, 6.456, 1.8], [9.355, 12.228, 3.628], [10.916, 8.877, 11.28], [7.094, 0.084, 10.055], [9.609, 5.585, 5.284], [4.263, 7.228, 0.439], [13.59, 10.359, 4.572], [12.492, 12.895, 1.59], [5.188, 0.593, 8.167], [13.03, 13.847, 4.134], [11.293, 10.002, 8.23], [9.731, 11.45, 0.116], [6.855, 2.853, 0.128], [8.278, 9.276, 13.555], [12.817, 2.699, 6.207], [2.044, 9.084, 1.045], [0.871, 1.96, 2.201], [5.194, 9.063, 13.116], [12.695, 4.478, 2.483], [9.921, 13.208, 12.569], [6.934, 5.578, 0.267], [10.948, 9.932, 5.429], [0.766, 9.081, 13.136], [12.58, 12.925, 11.933], [10.967, 12.671, 8.698]]}}, "structure_relaxed_by_dft": {"cubic_cell_side_angstrom": 14.559, "positions_angstrom": {"Ge": [[5.146, 8.682, 5.564], [13.345, 5.878, 8.242], [11.351, 3.999, 10.693], [1.638, 7.628, 9.351], [5.502, 2.551, 2.174], [6.254, 6.35, 7.882], [13.473, 2.778, 12.356], [8.627, 8.289, 10.246], [0.398, 11.768, 8.065], [1.987, 0.841, 12.176], [4.443, 5.348, 9.43], [7.587, 4.68, 10.431], [2.802, 0.354, 2.997], [5.337, 13.94, 11.919], [4.516, 11.627, 14.488], [8.567, 1.318, 3.721], [12.191, 4.871, 4.959], [7.337, 11.608, 5.144], [9.572, 7.233, 1.933], [4.202, 11.488, 3.434], [1.867, 5.018, 7.057], [12.476, 7.793, 0.848], [2.374, 3.223, 3.885], [6.932, 10.14, 8.26], [13.414, 14.201, 14.02], [11.402, 1.278, 4.61], [3.163, 13.705, 9.267]], "S": [[1.335, 4.929, 4.887], [7.855, 11.905, 7.326], [2.227, 7.223, 7.24], [9.464, 0.855, 5.714], [0.195, 9.879, 6.837], [4.139, 1.171, 12.598], [0.54, 10.872, 10.165], [4.659, 0.511, 1.765], [1.439, 0.354, 10.057], [7.212, 6.788, 11.128], [12.479, 2.07, 10.454], [5.705, 11.172, 1.869], [11.368, 8.303, 2.767], [12.629, 1.745, 14.153], [7.95, 8.761, 1.519], [2.389, 12.646, 7.458], [2.235, 9.744, 9.943], [10.455, 2.224, 2.811], [2.952, 6.413, 10.707], [0.286, 4.232, 8.449], [12.646, 4.862, 12.309]], "Se": [[5.434, 6.312, 5.635], [6.749, 2.717, 4.208], [3.152, 1.377, 5.17], [6.531, 12.96, 13.641], [8.17, 8.062, 7.796], [7.966, 14.003, 2.398], [13.298, 6.736, 6.041], [3.29, 9.386, 4.261], [4.711, 9.619, 7.732], [7.425, 10.376, 10.537], [3.955, 12.268, 10.966], [1.238, 3.081, 12.403], [7.237, 9.285, 4.67], [13.067, 9.709, 14.092], [10.574, 6.629, 14.404], [7.753, 4.484, 8.076], [9.205, 3.384, 11.555], [4.056, 4.392, 2.63], [1.231, 13.923, 13.89], [2.17, 12.611, 2.877], [3.673, 3.728, 7.823], [11.1, 5.254, 8.71], [8.568, 5.444, 3.079], [5.252, 12.722, 5.154], [5.433, 3.924, 11.067], [13.885, 7.56, 9.814]], "Te": [[13.479, 13.855, 7.677], [14.538, 6.457, 1.686], [9.378, 12.328, 3.723], [10.868, 8.539, 11.273], [7.066, 0.057, 10.133], [9.726, 5.556, 5.365], [4.342, 7.37, 0.464], [13.75, 10.315, 4.757], [12.429, 12.882, 1.528], [5.131, 0.551, 8.26], [12.988, 13.834, 4.048], [11.259, 10.369, 8.223], [9.652, 11.278, 14.528], [6.921, 2.939, 0.041], [8.432, 8.875, 13.681], [12.962, 2.652, 6.131], [2.183, 9.181, 1.129], [0.899, 1.943, 2.184], [5.378, 9.18, 13.205], [12.736, 4.495, 2.404], [9.945, 12.925, 12.369], [6.994, 5.657, 0.338], [11.054, 9.859, 5.547], [0.82, 9.099, 13.26], [12.653, 12.87, 11.93], [10.874, 13.084, 8.273]]}}, "run_times": ["melt and quench on a learned NEP in LAMMPS, and an anneal on PET-MAD-S 1.6, 6 runs (100 atoms): 989 to 1,178 s each on 4 vCPUs (AMD EPYC).", "r²SCAN+rVV10 relaxation in VASP, 6 runs (100 atoms): 787 to 1,334 s each on 16 vCPUs (AMD EPYC, Intel Xeon).", "r²SCAN response to a field in VASP, 4 runs (100 atoms): 2,172 to 6,740 s each on 16 vCPUs (AMD EPYC).", "r²SCAN+rVV10 force constants in VASP, 4 runs (100 atoms): 584 to 649 s each on 16 vCPUs (AMD EPYC, Intel Xeon).", "r²SCAN+rVV10 elastic constants in VASP, 6 runs (100 atoms): 798 to 1,994 s each on 16 vCPUs (AMD EPYC, Intel Xeon).", "HSE06 levels in VASP, 4 runs (100 atoms): 144 to 190 s each on 16 vCPUs (AMD EPYC, Intel Xeon).", "r²SCAN optical spectrum in VASP, 4 runs (100 atoms): 410 to 1,403 s each on 16 vCPUs (AMD EPYC, Intel Xeon)."]}